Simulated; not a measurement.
{"formula": "Ca3MgAu6Ge4", "space_group": "Imm2", "property": "Bader charges", "method": {"name": "r²SCAN, with Bader's analysis of the density", "program": "our DFT code", "known_error": "In our tests on over 100 crystals, our DFT code's and VASP's mean charges of an element differed by 0.01 e in the median, and by about 0.3 e at most, in perchlorates, where our DFT code's match a calculation with all the electrons."}, "notes": ["Sites are numbered by element in the order of the structure's list, and are given only where an element's atoms differ by 0.05 e or more.", "A Bader charge is not an oxidation state: in a salt it's usually smaller, and in an alloy it also counts how the atoms share the space.", "Our own script averages the atoms' charges, and gives any maximum of the density on a bond between two like atoms of a non-metal or metalloid to those atoms.", "Electrons between the atoms, as in an electride, count as an atom's unless the density has a maximum there.", "The values leave out spin–orbit coupling."], "structure": {"cell": {"a": 4.49, "b": 13.343, "c": 9.347}, "sites": [["Ca", "2a", 0, 0, 0], ["Ca", "4d", 0, 0.2947, -0.0016], ["Mg", "2b", 0, 0.5, 0.1834], ["Au", "2a", 0, 0, 0.5283], ["Au", "2b", 0, 0.5, 0.8456], ["Au", "4d", 0, 0.1246, 0.2668], ["Au", "4d", 0, 0.3476, 0.3719], ["Ge", "4d", 0, 0.1438, 0.7267], ["Ge", "4d", 0, 0.3298, 0.6484]], "relaxed_in": "r²SCAN", "starting_structure": "a calculated one, made by putting other elements into a structure from the Materials Project or the Crystallography Open Database and relaxing it with the learned potential PET-OMat"}, "values": {"mean_charges_e": {"Ca": 1.44, "Mg": 1.6, "Au": -0.86, "Ge": -0.19}, "charges_of_unlike_sites_e": {"Au1": -0.99, "Au2": -0.54, "Au3": -0.64, "Au4": -1.16, "Ge1": -0.35, "Ge2": -0.04}, "mean_basin_volumes_Å3": {"Ca": 13.7, "Mg": 5.9, "Au": 25.2, "Ge": 20.4}}, "ground_state": {"method": "r²SCAN", "program": "our DFT code", "energy_above_hull_meV_per_atom": 25, "magnetic_order": "none"}, "run_times": {"this_property": ["Our DFT code, r²SCAN single point with Bader charges (14 atoms, 324 k-points): 33 s on 16 vCPUs (Intel Xeon)."]}}